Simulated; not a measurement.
{"formula": "Mn", "space_group": "Im-3m", "property": "relaxed structure and formation energy", "method": {"name": "r²SCAN", "program": "dft", "known_error": "On elements in our tests, it missed measured volumes by 1.5% on average. Its competing phases and elements may have used any of our builds. Put on one zero, their energies agreed within 0.13 meV per atom in nine of ten, but about one magnetic run in fifty ended in another state."}, "notes": ["The hull is built from a list of measured and predicted phases of these elements, in the same method. Most of those were relaxed by a learned potential and then loosely by DFT, which in a few left the potential's cell as it was.", "In our tests the cohesive energies of 22 transition metals missed by 0.4 eV per atom on average, and a compound carries its elements' errors in proportion.", "The states at the Fermi level are averaged over about 0.1 eV.", "r²SCAN can give a metal moments that are too large, or that the real one lacks, and can choose the wrong order.", "r²SCAN's large moments on Mn made several metals' volumes over 5% too large in our tests."], "caution": "Some of these results are doubtful; see the notes after them.", "structure": {"cell": {"a": 3.102}, "sites": [["Mn", "2a", 0, 0, 0]], "relaxed_in": "r²SCAN", "before_relaxation": {"source": "a calculated one from the Alexandria database", "space_group": "I4/mmm", "cell": {"a": 2.677, "c": 3.072}, "sites": [["Mn", "2a", 0, 0, 0]]}}, "values": {"formation_energy_eV_per_atom": 0.0, "energy_above_hull_meV_per_atom": 0, "cohesive_energy_eV_per_atom": 3.23, "band_gap_eV": 0.0, "states_at_fermi_level_per_eV_per_atom": 0.71, "unenhanced_sommerfeld_coefficient_mJ_per_K2_per_mol_of_atoms": 1.66, "density_g_per_cm3": 6.11, "volume_Å3_per_atom": 14.92, "magnetic_order": "antiferromagnetic", "kind_of_order_is_decided_in_this_method": true, "net_moment_μB_per_formula_unit": 0.0, "dimensions_of_bonding": 3, "is_polar": false, "nearest_neighbours_Å": {"Mn–Mn": 2.69}, "neighbours": {"Mn": "14 Mn (8 at 2.69 and 6 at 3.10 Å)"}}, "measured": ["Measured on Mn (α, I-43m): Sommerfeld coefficient 13.8 mJ/(K²·mol of atoms).", "Measured on Mn (I-43m): Sommerfeld coefficient 14 mJ/(K²·mol of atoms) (low-temperature calorimetry).", "Measured on Mn (P4132): band gap 0 eV (a metal, no gap).", "Measured on Mn (β, P4132): band gap 0 eV (metallic, no gap).", "Measured on Mn (I-43m): cohesive energy 284 kJ/mol (heat of atomization).", "Measured on Mn (I-43m): cohesive energy 281 kJ/mol (atomisation enthalpy).", "Measured on Mn (I-43m): cohesive energy 280.7 kJ/mol (enthalpy of atomization).", "Measured: density 6.3 g/cm³ (δ (bcc), high-temperature phase, listed under 20 C).", "Measured: density 6.24 g/cm³ (δ, high-temperature phase, first solid formed on freezing).", "Measured: density 6.28 g/cm³ (δ).", "Measured on Mn (β, P4332): formation enthalpy 2 kJ/mol (298 K).", "Measured on Mn (β, P4332): formation enthalpy 2 kJ/mol, or 0.021 eV/atom (298 K).", "Measured on Mn (β, P4332): formation enthalpy 0.021 eV/atom (298 K).", "Measured on Mn (I-43m): volume 12.20 Å³/atom (diffraction).", "Measured on Mn (I-43m): volume 12.21 Å³/atom (298 K, diffraction)."], "notes_on_the_results": {"notes": ["DFT reaches this structure both by itself and after a learned potential has taken the relaxation's first steps. No distortion of lower symmetry was looked for, except any that an order of spins or orbitals brings, so the crystal may be unstable against one.", "The crystal's relaxation began in space group I4/mmm with 1 atom in the primitive cell, and ended within 0.03 Å of the higher symmetry of space group Im-3m.", "The formation energy is relative to antiferromagnetic δ-Mn (lower in r²SCAN than its usual form).", "Another structure of this formula, a measured one (COD 9011068) in space group I-43m, lies 119 meV per atom above the crystal.", "Not all of this formula's structures in our list were calculated, and another may lie nearer to the crystal in energy than the one that is 119 meV per atom higher."]}, "run_times": {"relaxation_and_ground_state": ["The learned potential PET-OMat, first guess at the structure, which DFT may not use (1 atom): 7 s on 4 vCPUs (Intel Xeon).", "r²SCAN single point, 26 runs: from 4 s (1 atom, 5,184 k-points, spin-polarised, light settings) to 16 s (4 atoms, 1,536 k-points, spin-polarised, light settings) on 4 vCPUs (Intel Xeon), summing to 2.9 min.", "r²SCAN relaxation, 13 runs (spin-polarised): from 8 s (4 atoms, 648 k-points, 2 steps) to 32 s (2 atoms, 4,050 k-points, 18 steps) on 4 vCPUs (Intel Xeon), summing to 3.6 min.", "r²SCAN relaxation, 4 runs (2 atoms, spin-polarised): from 8 s (6,750 k-points, 7 steps) to 31 s (4,000 k-points, 17 steps) on 16 vCPUs (Intel Xeon), summing to 70 s.", "r²SCAN single point with band energies (2 atoms, 6,750 k-points, bands at 231 k-points, spin-polarised): 15 s on 4 vCPUs (Intel Xeon).", "Together these used 46 vCPU-minutes."]}}